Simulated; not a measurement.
{"formula": "LaGaSn", "space_group": "Cc", "property": "electric field gradients and quadrupole couplings", "method": {"name": "r²SCAN", "program": "dft", "known_error": "In our tests on 74 crystals, 83 quadrupole couplings of various elements lay typically 10% from the measured ones, and within 25% four times in five, though small ones can be far off."}, "notes": ["The gradients are for atoms at rest. Vzz is the tensor's principal value of largest size. A coupling is the size of eQVzz/h, for the isotope's tabulated quadrupole moment Q (Stone, IAEA, INDC(NDS)-0833, 2021).", "Spin–orbit coupling is left out, which can move the gradients at and beside Sn. In our tests it moved some heavy elements' by next to nothing, and Bi's in Bi₂Se₃ by over half."], "caution": "Some of these results are doubtful; see the notes after them.", "structure": {"cell": {"a": 6.445, "b": 6.425, "c": 8.407, "beta": 112.2}, "sites": [["La", "4a", 0, 0.1171, 0], ["Ga", "4a", 0.1407, 0.4349, 0.667], ["Sn", "4a", 0.3945, 0.1074, 0.8333]], "relaxed_in": "r²SCAN", "starting_structure": "a calculated one from the Alexandria database"}, "values": {"sites": {"La": {"Vzz_1e21_V_per_m2": -1.88, "asymmetry": 0.64, "isotope": "139La", "quadrupole_coupling_size_MHz": 9.38, "highest_NQR_line_MHz": 1.92}, "Ga": {"Vzz_1e21_V_per_m2": -1.3, "asymmetry": 0.74, "Vzz_axis": "at 69° to its shortest bond (to Sn)", "isotope": "69Ga", "quadrupole_coupling_size_MHz": 5.37, "highest_NQR_line_MHz": 2.92}, "Sn": {"Vzz_1e21_V_per_m2": -10.3, "asymmetry": 0.36}}}, "ground_state": {"method": "r²SCAN", "program": "dft", "energy_above_hull_meV_per_atom": 28, "magnetic_order": "none"}, "notes_on_the_results": {"notes": ["By Löwdin's projections, Ga's p orbital along the axis of Vzz holds 0.82 electrons, and the two across it 0.72 each on average. These counts move charge from anions to cations, so they compare only between sites with like neighbours, and to about 0.03 electron. In our tests an imbalance of under 0.2 electron followed the gradient poorly.", "At La and Sn, a coarser mesh of k-points may change the gradient by up to a quarter, or by 0.04 × 10²¹ V/m² where it is small.", "The remaining notes are on the crystal's structure and ground state.", "The crystal lies 28 meV per atom above another structure of this formula, one from Alexandria in space group P3m1.", "The ground state's bands, in r²SCAN, touch or overlap only slightly, and that functional can close a real gap."]}, "run_times": {"this_property": ["r²SCAN single point with electric field gradients, 2 runs (6 atoms): 26 s (1,152 k-points) and 35 s (2,800 k-points) on 16 vCPUs.", "r²SCAN single point (6 atoms, 576 k-points): 62 s on 4 vCPUs (Intel Xeon).", "Together these used 20 vCPU-minutes."]}}